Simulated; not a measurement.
{"material": "β-Al₀.₇₅In₀.₂₅GaO₃/β-Al₀.₇₅Ga₁.₂₅O₃ on β-Ga₂O₃(001)", "family": "junctions of β-Ga₂O₃'s alloys", "design": {"substrate": "beta-Ga2O3", "face": "001", "first": "beta-Al0.75In0.25GaO3", "second": "beta-Al0.75Ga1.25O3"}, "junction": "β-Al₀.₇₅In₀.₂₅GaO₃/β-Al₀.₇₅Ga₁.₂₅O₃ on β-Ga₂O₃(001)", "structure": "β-gallia", "substrate": "β-Ga₂O₃", "face": "(001)", "method": {"program": "dft", "version": "0.2.0 for most permittivities and relaxations of superlattices", "settings": "PAW at 520 eV. Each layer is relaxed in r²SCAN as a strained bulk crystal. Its band edges are those of a dielectric-dependent hybrid, which is PBE0 with its share of exact exchange set once to the inverse of the layer's electronic permittivity in r²SCAN. r²SCAN adds the shifts from a finer k-mesh and from spin–orbit coupling. The potentials at the atoms of an r²SCAN superlattice line up the two layers, whose middles are held while the interfaces relax, and the barriers are the mean of its two interfaces'."}, "check_against_measurements": {"summary": "The barrier for electrons was compared with 10 measured junctions of β-(Al,Ga)₂O₃ on β-Ga₂O₃ (Bhuiyan et al., 2020, 2021 and 2023; Wakabayashi et al., 2018), each a valence offset from photoemission plus measured gaps, with up to 52% Al, which was rounded to eighths. Its mean error was 0.07 eV in a value and 0.12 eV in a change between two junctions, but nine of the ten come from one laboratory and are uncertain by 0.15 to 0.2 eV, and four are on (100), which isn't offered here since its calculated value depends by up to 0.2 eV on where the alloy's cell is cut. The barrier for holes, on which the type of alignment rests, failed its check, and the face's effect, alloys with In or more Al, other substrates and the gaps are unchecked.", "properties": {"barrier for electrons": {"bar": "met", "least_change_taken_as_resolved": "0.2 eV"}}, "failed": {"barrier for holes": "an error in a change of 0.133 eV, against a bar of 0.06 and 0.125 for predicting no change"}}, "warnings": "An alloy is one small ordered cell, the interfaces are undoped, and the atoms don't vibrate. Whether a layer could be grown, or would relax its strain, separate or take another structure, is untested.", "definitions": "The barrier for electrons is the second layer's conduction edge less the first's, and that for holes is the first's valence edge less the second's. Of the four methods, the last is the result, and the only one that the check against measurements speaks of. The substrate only sets the lattice in the plane. Strain is positive under tension, against a lattice that in an alloy is interpolated linearly between calculated ones.", "barriers_from_the_first_layer_into_the_second_eV": {"r²SCAN": {"electrons": 0.177, "holes": -0.011}, "HSE06": {"electrons": 0.196, "holes": -0.005}, "dielectric-dependent hybrid": {"electrons": 0.207, "holes": 0.01}, "that hybrid with spin–orbit coupling": {"electrons": 0.207, "holes": 0.01}}, "calculated_alignment": "between straddling and staggered, as one barrier is under 0.1 eV", "layers": [{"material": "β-Al₀.₇₅In₀.₂₅GaO₃", "is_an_ordered_model_of_an_alloy": true, "strains_along_the_cell_vectors_in_the_plane_percent": [-0.11, 0.07], "principal_strains_in_the_plane_percent": [-0.11, 0.07], "strain_along_the_growth_percent": 0.21, "mean_bonds_A": {"In–O": 2.134, "Al–O": 1.952, "Ga–O in tetrahedra": 1.848}, "electronic_permittivity_r2scan": 3.5, "share_of_exact_exchange": 0.286, "orbitals_of_the_edges_r2scan": {"valence": {"O 2p": 0.982, "Ga 3d": 0.009}, "conduction": {"O 2s": 0.293, "O 2p": 0.071, "In 5s": 0.152, "Al 3s": 0.125, "Ga 4s": 0.345, "Ga 4p": 0.008}}, "gap_eV": {"r²SCAN": 3.299, "HSE06": 4.403, "dielectric-dependent hybrid": 5.495, "that hybrid with spin–orbit coupling": 5.496}, "structure_before_relaxing_A": {"symbols": ["O", "O", "O", "O", "O", "O", "O", "O", "O", "O", "O", "O", "In", "Al", "Al", "Al", "Ga", "Ga", "Ga", "Ga"], "cell": [[12.254, 0.0, 0.0], [0.0, 3.039, 0.0], [-1.343293, 0.0, 5.632885]], "positions": [[1.874148, 0.0, 0.619617], [8.001148, 1.5195, 0.619617], [5.732758, 0.0, 1.447651], [11.859758, 1.5195, 1.447651], [9.547039, 0.0, 2.461571], [3.420039, 1.5195, 2.461571], [1.363668, 0.0, 3.171314], [7.490668, 1.5195, 3.171314], [5.177949, 0.0, 4.185233], [-0.949051, 1.5195, 4.185233], [9.036559, 0.0, 5.013267], [2.909559, 1.5195, 5.013267], [7.665846, 0.0, 1.768726], [1.538846, 1.5195, 1.768726], [3.244861, 0.0, 3.864159], [9.371861, 1.5195, 3.864159], [10.875765, 0.0, 1.154741], [4.748765, 1.5195, 1.154741], [0.034942, 0.0, 4.478143], [6.161942, 1.5195, 4.478143]]}, "structure_after_relaxing_A": {"symbols": ["O", "O", "O", "O", "O", "O", "O", "O", "O", "O", "O", "O", "In", "Al", "Al", "Al", "Ga", "Ga", "Ga", "Ga"], "cell": [[12.254, 0.0, 0.0], [0.0, 3.039, 0.0], [-1.369982, 0.0, 5.64398]], "positions": [[1.860634, -0.0, 0.684577], [8.053417, 1.5195, 0.452719], [5.545358, 0.0, 1.35863], [11.956589, 1.5195, 1.500526], [9.674796, -0.0, 2.593518], [3.307702, 1.5195, 2.451292], [1.361342, 0.0, 3.170781], [7.562105, 1.5195, 3.339282], [5.035509, 0.0, 4.094743], [-0.94252, 1.5195, 4.248225], [9.186538, 0.0, 5.064156], [2.862041, 1.5195, 4.898845], [7.629882, -0.0, 1.793248], [1.511179, 1.5195, 1.809428], [3.173272, 0.0, 3.794444], [9.465097, 1.5195, 3.966608], [10.953146, -0.0, 1.218955], [4.554467, 1.5195, 1.057027], [0.052986, -0.0, 4.530886], [6.03664, 1.5195, 4.411907]]}}, {"material": "β-Al₀.₇₅Ga₁.₂₅O₃", "is_an_ordered_model_of_an_alloy": true, "strains_along_the_cell_vectors_in_the_plane_percent": [1.39, 1.6], "principal_strains_in_the_plane_percent": [1.39, 1.6], "strain_along_the_growth_percent": -0.91, "mean_bonds_A": {"Al–O": 1.951, "Ga–O": 2.001, "Ga–O in tetrahedra": 1.852}, "electronic_permittivity_r2scan": 3.47, "share_of_exact_exchange": 0.288, "orbitals_of_the_edges_r2scan": {"valence": {"O 2p": 0.985, "Ga 3d": 0.01}, "conduction": {"O 2s": 0.305, "O 2p": 0.051, "Al 3s": 0.136, "Ga 4s": 0.499, "Ga 4p": 0.007}}, "gap_eV": {"r²SCAN": 3.466, "HSE06": 4.593, "dielectric-dependent hybrid": 5.713, "that hybrid with spin–orbit coupling": 5.714}, "structure_before_relaxing_A": {"symbols": ["O", "O", "O", "O", "O", "O", "O", "O", "O", "O", "O", "O", "Al", "Al", "Al", "Ga", "Ga", "Ga", "Ga", "Ga"], "cell": [[12.254, 0.0, 0.0], [0.0, 3.039, 0.0], [-1.366191, 0.0, 5.520521]], "positions": [[1.871629, 0.0, 0.607257], [7.998629, 1.5195, 0.607257], [5.726873, 0.0, 1.418774], [11.853873, 1.5195, 1.418774], [9.537033, 0.0, 2.412468], [3.410033, 1.5195, 2.412468], [1.350777, 0.0, 3.108053], [7.477777, 1.5195, 3.108053], [5.160936, 0.0, 4.101747], [-0.966064, 1.5195, 4.101747], [9.01618, 0.0, 4.913264], [2.88918, 1.5195, 4.913264], [7.658656, 0.0, 1.733444], [1.531656, 1.5195, 1.733444], [3.229153, 0.0, 3.787077], [9.356153, 1.5195, 3.787077], [10.871071, 0.0, 1.131707], [4.744071, 1.5195, 1.131707], [0.016738, 0.0, 4.388814], [6.143738, 1.5195, 4.388814]]}, "structure_after_relaxing_A": {"symbols": ["O", "O", "O", "O", "O", "O", "O", "O", "O", "O", "O", "O", "Al", "Al", "Al", "Ga", "Ga", "Ga", "Ga", "Ga"], "cell": [[12.254, 0.0, 0.0], [0.0, 3.039, 0.0], [-1.423292, 0.0, 5.519195]], "positions": [[1.825313, -0.0, 0.659228], [7.900598, 1.5195, 0.622212], [5.755457, 0.0, 1.426624], [11.926111, 1.5195, 1.457805], [9.458773, -0.0, 2.363012], [3.350921, 1.5195, 2.402538], [1.378149, 0.0, 3.118482], [7.427922, 1.5195, 3.07997], [5.038963, -0.0, 4.065921], [-1.004961, 1.5195, 4.092087], [8.993868, 0.0, 4.934544], [2.890735, 1.5195, 4.872104], [7.610368, -0.0, 1.720552], [1.530767, 1.5195, 1.757327], [3.196679, 0.0, 3.770167], [9.319588, 1.5195, 3.781582], [10.911313, 0.0, 1.178466], [4.745164, 1.5195, 1.137482], [-0.000288, 0.0, 4.392898], [6.051638, 1.5195, 4.358943]]}}], "superlattice": {"thicknesses_A": {"β-Al₀.₇₅Ga₁.₂₅O₃": 13.8, "β-Al₀.₇₅In₀.₂₅GaO₃": 14.1}, "atoms_held": [1, 4, 7, 10, 13, 16, 19, 21, 23, 25, 26, 28, 31, 34, 37, 39, 41, 44, 46, 48, 51, 53, 54, 56, 58, 60, 63, 66, 69, 72, 75, 78, 80, 82, 85, 88, 91, 93, 95, 98], "structure_before_relaxing_A": {"symbols": ["O", "O", "O", "O", "O", "O", "O", "O", "O", "O", "O", "O", "O", "O", "O", "O", "O", "O", "O", "O", "O", "O", "O", "O", "O", "O", "O", "O", "O", "O", "Al", "Al", "Al", "Al", "Al", "Al", "Al", "Al", "Ga", "Ga", "Ga", "Ga", "Ga", "Ga", "Ga", "Ga", "Ga", "Ga", "Ga", "Ga", "O", "O", "O", "O", "O", "O", "O", "O", "O", "O", "O", "O", "O", "O", "O", "O", "O", "O", "O", "O", "O", "O", "O", "O", "O", "O", "O", "O", "O", "O", "In", "In", "Al", "Al", "Al", "Al", "Al", "Al", "Al", "Al", "Ga", "Ga", "Ga", "Ga", "Ga", "Ga", "Ga", "Ga", "Ga", "Ga"], "cell": [[12.254, 0.0, 0.0], [0.0, 3.039, 0.0], [5.270815, 0.0, 27.907938]], "positions": [[1.825313, 0.0, 0.659228], [12.656021, 0.0, 6.178423], [11.232729, 0.0, 11.697618], [7.900598, 1.5195, 0.622212], [6.477306, 1.5195, 6.141407], [5.054014, 1.5195, 11.660602], [5.755457, 0.0, 1.426624], [4.332165, 0.0, 6.945819], [2.908873, 0.0, 12.465014], [11.926111, 1.5195, 1.457805], [10.502819, 1.5195, 6.977], [9.079527, 1.5195, 12.496195], [9.458773, 0.0, 2.363012], [8.035481, 0.0, 7.882207], [6.612189, 0.0, 13.401402], [3.350921, 1.5195, 2.402538], [1.927629, 1.5195, 7.921733], [12.758337, 1.5195, 13.440928], [1.378149, 0.0, 3.118482], [12.208857, 0.0, 8.637677], [7.427922, 1.5195, 3.07997], [6.00463, 1.5195, 8.599165], [5.038963, 0.0, 4.065921], [3.615671, 0.0, 9.585116], [11.249039, 1.5195, 4.092087], [9.825747, 1.5195, 9.611282], [8.993868, 0.0, 4.934544], [7.570576, 0.0, 10.453739], [2.890735, 1.5195, 4.872104], [13.721443, 1.5195, 10.391299], [7.610368, 0.0, 1.720552], [6.187076, 0.0, 7.239747], [4.763784, 0.0, 12.758942], [1.530767, 1.5195, 1.757327], [12.361475, 1.5195, 7.276522], [10.938183, 1.5195, 12.795717], [3.196679, 0.0, 3.770167], [1.773387, 0.0, 9.289362], [9.319588, 1.5195, 3.781582], [7.896296, 1.5195, 9.300777], [10.911313, 0.0, 1.178466], [9.488021, 0.0, 6.697661], [8.064729, 0.0, 12.216856], [4.745164, 1.5195, 1.137482], [3.321872, 1.5195, 6.656677], [14.15258, 1.5195, 12.175872], [12.253712, 0.0, 4.392898], [10.83042, 0.0, 9.912093], [6.051638, 1.5195, 4.358943], [4.628346, 1.5195, 9.878138], [9.871413, 0.0, 17.304555], [8.501431, 0.0, 22.948535], [3.810196, 1.5195, 17.072697], [14.694214, 1.5195, 22.716677], [13.556137, 0.0, 17.978608], [12.186155, 0.0, 23.622588], [7.713368, 1.5195, 18.120504], [6.343386, 1.5195, 23.764484], [5.431575, 0.0, 19.213496], [16.315593, 0.0, 24.857476], [11.318481, 1.5195, 19.07127], [9.948499, 1.5195, 24.71525], [10.742103, 0.0, 14.146779], [9.372121, 0.0, 19.790759], [8.002139, 0.0, 25.434739], [4.688866, 1.5195, 14.31528], [15.572884, 1.5195, 19.95926], [14.202902, 1.5195, 25.60324], [14.41627, 0.0, 15.070741], [13.046288, 0.0, 20.714721], [11.676306, 0.0, 26.358701], [8.438241, 1.5195, 15.224223], [7.068259, 1.5195, 20.868203], [5.698277, 1.5195, 26.512183], [6.313299, 0.0, 16.040154], [4.943317, 0.0, 21.684134], [15.827335, 0.0, 27.328114], [12.242802, 1.5195, 15.874843], [10.87282, 1.5195, 21.518823], [9.502838, 1.5195, 27.162803], [15.640661, 0.0, 18.413226], [14.270679, 0.0, 24.057206], [9.521958, 1.5195, 18.429406], [8.151976, 1.5195, 24.073386], [12.554033, 0.0, 14.770442], [11.184051, 0.0, 20.414422], [9.814069, 0.0, 26.058402], [6.591858, 1.5195, 14.942606], [5.221876, 1.5195, 20.586586], [16.105894, 1.5195, 26.230566], [6.709925, 0.0, 17.838933], [5.339943, 0.0, 23.482913], [12.565246, 1.5195, 17.677005], [11.195264, 1.5195, 23.320985], [9.433747, 0.0, 15.506884], [8.063765, 0.0, 21.150864], [6.693783, 0.0, 26.794844], [3.163401, 1.5195, 15.387905], [14.047419, 1.5195, 21.031885], [12.677437, 1.5195, 26.675865]]}, "structure_after_relaxing_A": {"symbols": ["O", "O", "O", "O", "O", "O", "O", "O", "O", "O", "O", "O", "O", "O", "O", "O", "O", "O", "O", "O", "O", "O", "O", "O", "O", "O", "O", "O", "O", "O", "Al", "Al", "Al", "Al", "Al", "Al", "Al", "Al", "Ga", "Ga", "Ga", "Ga", "Ga", "Ga", "Ga", "Ga", "Ga", "Ga", "Ga", "Ga", "O", "O", "O", "O", "O", "O", "O", "O", "O", "O", "O", "O", "O", "O", "O", "O", "O", "O", "O", "O", "O", "O", "O", "O", "O", "O", "O", "O", "O", "O", "In", "In", "Al", "Al", "Al", "Al", "Al", "Al", "Al", "Al", "Ga", "Ga", "Ga", "Ga", "Ga", "Ga", "Ga", "Ga", "Ga", "Ga"], "cell": [[12.254, 0.0, 0.0], [0.0, 3.039, 0.0], [5.270815, 0.0, 27.907938]], "positions": [[1.824603, 0.0, 0.642388], [12.656021, 0.0, 6.178423], [11.218776, 0.0, 11.706616], [7.878895, 1.5195, 0.628059], [6.477306, 1.5195, 6.141407], [5.089926, 1.5195, 11.682904], [5.741069, 0.0, 1.394302], [4.332165, 0.0, 6.945819], [2.946332, 0.0, 12.501335], [11.923959, 1.5195, 1.469543], [10.502819, 1.5195, 6.977], [9.065012, 1.5195, 12.509904], [9.455605, 0.0, 2.350651], [8.035481, 0.0, 7.882207], [6.647602, 0.0, 13.498673], [3.34903, 1.5195, 2.389623], [1.927629, 1.5195, 7.921733], [12.759444, 1.5195, 13.436835], [1.378996, 0.0, 3.115217], [12.208857, 0.0, 8.637677], [7.422912, 1.5195, 3.077909], [6.00463, 1.5195, 8.599165], [5.040632, 0.0, 4.057204], [3.615671, 0.0, 9.585116], [11.247403, 1.5195, 4.097865], [9.825747, 1.5195, 9.611282], [8.993868, 0.0, 4.934544], [7.570289, 0.0, 10.466956], [2.890735, 1.5195, 4.872104], [13.735522, 1.5195, 10.403739], [7.597044, 0.0, 1.729702], [6.187076, 0.0, 7.239747], [4.824585, 0.0, 12.801472], [1.526531, 1.5195, 1.745393], [12.361475, 1.5195, 7.276522], [10.91682, 1.5195, 12.806625], [3.195057, 0.0, 3.764073], [1.773387, 0.0, 9.289362], [9.324821, 1.5195, 3.77648], [7.896296, 1.5195, 9.300777], [10.914864, 0.0, 1.158438], [9.488021, 0.0, 6.697661], [8.050118, 0.0, 12.243947], [4.724579, 1.5195, 1.102947], [3.321872, 1.5195, 6.656677], [14.176748, 1.5195, 12.187724], [12.253712, 0.0, 4.392898], [10.827548, 0.0, 9.918817], [6.051638, 1.5195, 4.358943], [4.635115, 1.5195, 9.895709], [9.850081, 0.0, 17.289503], [8.501431, 0.0, 22.948535], [3.83319, 1.5195, 17.060803], [14.694214, 1.5195, 22.716677], [13.556137, 0.0, 17.978608], [12.181399, 0.0, 23.612266], [7.713368, 1.5195, 18.120504], [6.350289, 1.5195, 23.774559], [5.431575, 0.0, 19.213496], [16.299996, 0.0, 24.834921], [11.318481, 1.5195, 19.07127], [9.962353, 1.5195, 24.731402], [10.761287, 0.0, 14.167423], [9.372121, 0.0, 19.790759], [8.027466, 0.0, 25.454419], [4.673398, 1.5195, 14.16907], [15.572884, 1.5195, 19.95926], [14.191954, 1.5195, 25.627537], [14.437344, 0.0, 15.114222], [13.046288, 0.0, 20.714721], [11.724479, 0.0, 26.374552], [8.386805, 1.5195, 15.179504], [7.068259, 1.5195, 20.868203], [5.675804, 1.5195, 26.483018], [6.27091, 0.0, 16.013268], [4.943317, 0.0, 21.684134], [15.791139, 0.0, 27.282628], [12.248955, 1.5195, 15.883443], [10.87282, 1.5195, 21.518823], [9.584179, 1.5195, 27.21293], [15.640661, 0.0, 18.413226], [14.246534, 0.0, 24.063592], [9.521958, 1.5195, 18.429406], [8.167757, 1.5195, 24.081849], [12.585381, 0.0, 14.797282], [11.184051, 0.0, 20.414422], [9.855581, 0.0, 26.091859], [6.511284, 1.5195, 14.897694], [5.221876, 1.5195, 20.586586], [16.08809, 1.5195, 26.191759], [6.700835, 0.0, 17.820563], [5.339943, 0.0, 23.482913], [12.572239, 1.5195, 17.680414], [11.195264, 1.5195, 23.320985], [9.401616, 0.0, 15.492365], [8.063765, 0.0, 21.150864], [6.675801, 0.0, 26.759804], [3.216533, 1.5195, 15.351747], [14.047419, 1.5195, 21.031885], [12.703336, 1.5195, 26.769365]]}}, "run_times": ["r²SCAN relaxation of a strained layer in the DFT code, 2 runs (20 atoms): 32 to 44 s each on 16 vCPUs (AMD EPYC).", "r²SCAN bands and permittivity of a strained layer in the DFT code, 2 runs (20 atoms): 68 to 79 s each on 16 vCPUs (AMD EPYC).", "r²SCAN, HSE06, dielectric-dependent hybrid and spin–orbit levels of a strained layer in the DFT code, 2 runs (20 atoms): 65 to 87 s each on 16 vCPUs (AMD EPYC).", "r²SCAN relaxation of the superlattice (100 atoms): 58 s on 16 vCPUs (AMD EPYC)."]}